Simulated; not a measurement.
{"formula": "V2GeN", "space_group": "P6_3/mmc", "property": "plasma frequency and Fermi velocity", "method": {"name": "r²SCAN", "program": "The DFT code and BoltzTraP2 26.3.1", "known_error": "In our tests on 28 metals, its plasma frequencies missed the measured ones by 13% in the median and were mostly too high, most of all in the magnets Fe and FeSn, at 1.7 and 2.6 times the measured."}, "notes": ["BoltzTraP2 interpolated the bands from 1056 irreducible k-points. The sums over the Fermi surface are at 300 K, without spin–orbit coupling. The plasma frequency is Drude's, unscreened. All electrons are taken to have one mean free path λ, which isn't calculated. Correlations that make electrons heavier are left out.", "These are the figures of the magnetic order that is given, and can change much with that order.", "The remaining notes are on the crystal's structure and ground state.", "r²SCAN can give a metal moments that are too large, or that the real one lacks, and can choose the wrong order."], "structure": {"cell": {"a": 3.001, "c": 12.208}, "sites": [["V", "4f", "1/3", "2/3", 0.5852], ["Ge", "2c", "1/3", "2/3", 0.25], ["N", "2a", 0, 0, 0]], "relaxed_in": "r²SCAN", "starting_structure": "a calculated one, made by putting other elements into a structure from the Materials Project or the Crystallography Open Database and relaxing it with the learned potential PET-OMat"}, "values": {"plasma_frequency_eV": 3.44, "rms_fermi_velocity_1e5_m_per_s": 3.74, "resistivity_times_mean_free_path_1e-16_ohm_m2": 17.0, "lowest_plasma_frequency_eV": 2.79, "highest_plasma_frequency_eV": 3.72, "resistivity_times_mean_free_path_along_best_axis_1e-16_ohm_m2": 13.9, "resistivity_times_mean_free_path_along_worst_axis_1e-16_ohm_m2": 30.2}, "ground_state": {"method": "r²SCAN", "program": "dft", "energy_above_hull_meV_per_atom": 48, "magnetic_order": "antiferromagnetic"}, "notes_on_the_results": {"notes": ["The plasma frequency is 3.72 eV in the ab plane and 2.79 along c, with a root mean square of 3.44. On their own k-mesh, these sums have 0.38 states per eV and atom at the Fermi level.", "The resistivity times λ is 13.9 × 10⁻¹⁶ Ω m² in the ab plane and 30.2 along c, with a harmonic mean of 17.0."]}, "run_times": {"this_property": ["r²SCAN single point with band energies, 7 runs (8 atoms, 1,024 k-points, spin-polarised): from 13 s (bands at 81 k-points) to 35 s (bands at 1,056 k-points) on 16 vCPUs (AMD EPYC), summing to 2.8 min.", "BoltzTraP2, band interpolation and Boltzmann transport, 4 runs (8 atoms, 12 bands): from 7 s (81 irreducible k-points) to 17 s (1,056 irreducible k-points) on 4 vCPUs (AMD EPYC), summing to 41 s.", "Together these used 47 vCPU-minutes."]}}